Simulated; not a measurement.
{"formula": "BaO", "space_group": "P6_3/mmc", "property": "electronic permittivity and Born charges", "method": {"name": "HSE06 perturbation theory, with the ions held, on the structure from r²SCAN+rVV10", "program": "dft", "known_error": "In our tests of HSE06 on 19 crystals without moments, the electronic permittivity was typically 2% from the measured one, and at worst 35% too low."}, "notes": ["The indices and the reflectance, at normal incidence, hold well below the gap and above the vibrations, and the polarisability is by Clausius and Mossotti's relation. A single permittivity is a mean over directions, and the single index and the reflectance follow from the mean electronic permittivity. The principal indices are listed lowest first, and the birefringence is their spread.", "Tensors have x along a and y in the plane of a and b, and a Born tensor is that of the atom at its site's listed position, with a row for each direction of the field.", "The structure's stability wasn't tested in HSE06.", "The remaining notes are on the crystal's structure and ground state.", "The gap in r²SCAN+rVV10 is typically 20 to 30% too narrow, by our tests."], "structure": {"cell": {"a": 4.519, "c": 5.552}, "sites": [["Ba", "2c", "1/3", "2/3", 0.25], ["O", "2d", "1/3", "2/3", 0.75]], "relaxed_in": "r²SCAN+rVV10", "starting_structure": "a calculated one from the Materials Project"}, "values": {"electronic_permittivity": 3.23, "refractive_index": 1.8, "principal_refractive_indices": [1.795, 1.795, 1.8], "birefringence": 0.005, "reflectance_below_the_gap": 0.081, "electronic_polarisability_Å3_per_formula_unit": 4.99, "electronic_permittivity_tensor": [[3.22, 0, 0], [0, 3.22, 0], [0, 0, 3.24]], "born_charges_e": [{"site": "Ba", "mean": 2.46, "tensor": [[2.4, 0, 0], [0, 2.4, 0], [0, 0, 2.57]]}, {"site": "O", "mean": -2.46, "tensor": [[-2.4, 0, 0], [0, -2.4, 0], [0, 0, -2.57]]}]}, "measured": ["Measured on BaO (Fm-3m): electronic permittivity 3.83.", "Measured on BaO (rocksalt, Fm-3m): electronic permittivity 3.83.", "Measured on BaO (Fm-3m): refractive index 1.98 (at 589.3 nm, 293 K).", "Measured on BaO (cubic, Fm-3m): refractive index 1.9841 (single crystal, at 589 nm, 298 K).", "Measured on BaO (rock-salt, Fm-3m): refractive index 1.98 (at 589 nm)."], "ground_state": {"method": "r²SCAN+rVV10", "program": "dft", "energy_above_hull_meV_per_atom": 69, "magnetic_order": "none"}, "notes_on_the_results": {"notes": ["The remaining notes are on the crystal's structure and ground state.", "The crystal's relaxation began in space group P6_3mc with 4 atoms in the primitive cell, and ended within 0.03 Å of the higher symmetry of space group P6_3/mmc.", "The crystal lies 69 meV per atom above another structure of this formula, a measured one (COD 9008599) in space group Fm-3m."]}, "run_times": {"this_property": ["HSE06 single point (4 atoms, 4×4×4 k-mesh): 10 s on 16 vCPUs (Intel Xeon).", "HSE06 DFPT permittivity and Born charges with their ground state (4 atoms, 4×4×4 k-mesh, further k-points of its own for the field's response): 20 s on 16 vCPUs (Intel Xeon).", "Together these used 8.0 vCPU-minutes."]}}